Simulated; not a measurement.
{"formula": "MnI2", "space_group": "P-3m1", "property": "relaxed structure and ground state", "method": {"name": "PBE+U (U = 3.9 eV on Mn)", "program": "dft", "in_general": "The crystal is relaxed with density functional theory in a plane-wave PAW code, using PBE+U, with spin. That is PBE, a GGA functional, with Dudarev's U of 2.4 eV on V, 2.8 eV on Cr, 3.9 eV on Mn, 3.5 eV on Fe, 3.32 eV on Co, 6.2 eV on Ni, 4.38 eV on Mo and 6.2 eV on W. DFT starts from a learned potential's guess (PET-MAD or PET-OMat) where that lies near the starting structure, and from the starting structure too where the guess goes far. A few collinear magnetic orders are tried wherever a moment survives, and the relaxation keeps the starting symmetry unless such an order, or an order of the orbitals, lowers it. All this is at 0 K, for perfectly ordered crystals, without zero-point energy, spin–orbit coupling or long-range dispersion forces. Each U acts on the metal's d orbitals, made orthogonal to its neighbours' orbitals. The values are those that Wang et al. use (2021, Sci. Rep. 11, 15496), but we refitted V's, Cr's and Fe's to measured enthalpies, since theirs act on other orbitals and are too strong on these. With a U the d electrons can settle in several states, so the DFT code searches for the lowest within the cell. Where its orbitals have less symmetry than the crystal, the atoms are free to follow.", "caveats": ["Spin–orbit coupling, which is left out, may narrow this gap. In our tests on 207 iodides, pooled over methods from PBE and r²SCAN to hybrids and G₀W₀, it took 0.2 eV off the gap in the median, and up to 0.5.", "The reference energies of O₂, F₂, Cl₂ and each metal with a U, and most values of U, were fitted to measured formation enthalpies, which may have included this crystal's."]}, "caution": "Some of these results are doubtful; see the notes after them.", "values": {"volume_Å3_per_atom": 40.25, "density_g_per_cm3": 4.25, "formation_energy_eV_per_atom": -0.785, "band_gap_eV": 2.89, "least_direct_gap_eV": 3.06, "magnetic_order": "ferromagnetic", "net_spin_moment_μB_per_formula_unit": 5.0, "largest_atomic_spin_moment_μB": 4.66}, "structure": {"cell": {"a": 4.224, "c": 7.816}, "sites": [["Mn", "1a", 0, 0, 0], ["I", "2d", "1/3", "2/3", 0.214]], "relaxed_in": "PBE+U (U = 3.9 eV on Mn)", "starting_structure": "a calculated one from the Materials Project", "before_relaxation": {"space_group": "P-3m1", "cell": {"a": 4.169, "c": 7.146}, "sites": [["Mn", "1a", 0, 0, 0], ["I", "2d", "1/3", "2/3", 0.2309]]}}, "measured": ["Measured at an unlisted temperature: a = 4.160 Å and c = 6.820 Å (Wyckoff, Crystal Structures, volume 1, 1963; COD 9009110). The relaxed volume is 18.2% larger. Only the cell is compared, since that entry's coordinates are uncertain."], "notes_on_the_results": {"notes": ["Relaxed MnI₂: space group P-3m1, 3 atoms in the primitive cell, 40.25 Å³ per atom, 4.25 g/cm³", "Neighbours: Mn has 6 I at 2.96 Å [MnI₆ octahedron]. I has 3 Mn at 2.96 Å.", "The strongest bonds, judged by their lengths, form layers, and the shortest contact between those is I–I at 5.09 Å.", "Formation energy: −0.785 eV per atom, from Mn's fitted energy and solid I₂ (space group Cmce).", "Magnetism: undecided, since the lowest states are too close to rank with confidence. One has opposed spins and no net moment, and the results here are for another, which is ferromagnetic, with a net moment of 5.00 μB per formula unit (μ₀M = 0.483 T). The moments within atomic spheres, whose radii are about 0.4 of each atom's shortest bond and so grow with it, are Mn 4.66, I 0.04 μB.", "No state is clearly lower than this one, of those found from 11 collinear starts. On the structure relaxed from parallel spins, rougher runs with fewer k-points give the states these energies in meV per Mn, by the share of Mn–Mn pairs that are opposed: none at 4.22 Å, none at 7.32 Å and all at 7.82 Å, −0.2; none at 4.22 Å, none at 7.32 Å and half at 7.82 Å, −0.1; parallel, 0; 2/3 at 4.22 Å, 1/3 at 7.32 Å and none at 7.82 Å, +1.0. With each relaxed and with the full k-points, the best other state lies 0.2 meV per Mn lower. That is within these runs' error, and here parallel spins are shown. In the rougher runs, an opposed order at +1.0 meV per Mn has a gap in PBE+U that is 0.17 eV wider than parallel spins'. The list leaves out further states, from +1.0 up.", "Occupations of the d shells' natural orbitals, out of 1 for each spin, with U = 3.9 eV on Mn: Mn, majority 1.00 × 5 and minority 0.10 × 2, 0.02 × 3.", "Band gap (PBE+U): 2.89 eV, from the top of the valence bands at A in the majority spin to the bottom of the conduction bands at M in the other. The least direct gap within one spin is 3.06 eV, at Γ. Spin–orbit coupling, which is left out, may narrow this gap. In our tests on 207 iodides, pooled over methods from PBE and r²SCAN to hybrids and G₀W₀, it took 0.2 eV off the gap in the median, and up to 0.5."]}, "run_times": {"this_calculation": ["PBE+U single point, 17 runs (spin-polarised): from 3 s (3 atoms, 75 k-points, light settings) to 14 s (12 atoms, 36 k-points, light settings) on 4 vCPUs, summing to 96 s.", "PBE+U relaxation, 6 runs (spin-polarised): from 6 s (3 atoms, 375 k-points, 3 steps) to 13 s (6 atoms, 72 k-points, 9 steps) on 4 vCPUs, summing to 52 s.", "PBE+U relaxation (6 atoms, 225 k-points, spin-polarised, 3 steps): 5 s on 16 vCPUs (Intel Xeon).", "PBE+U single point with band energies, 2 runs (3 atoms, 450 k-points, spin-polarised): 8 s (bands at 71 k-points) and 8 s (bands at 11 k-points) on 4 vCPUs.", "Together these used 12 vCPU-minutes."]}}